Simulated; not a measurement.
{"formula": "Ag4HgGe2S7", "space_group": "Cc", "property": "point defect", "of": {"defect": "Li on Hg's site"}, "method": {"name": "HSE06 supercell at one k-point, with the atoms held where r²SCAN left them after a search in PBEsol, and corrected for its size", "program": "VASP 6.6.1, with our DFT code for the band gap and the permittivities, and pydefect 0.10.1 for the correction", "known_error": "Only two deep acceptors' levels were checked, which were 0.06 and 0.13 eV deeper than measured."}, "notes": ["Charges from +1 to −1 were calculated, in a supercell of 84 atoms whose images lie 10.6 Å apart. There, at one mean-value k-point, away from Γ, VASP relaxed eight defect structures with PBEsol, and then, with r²SCAN, the best at each charge that the defect held. A relaxation stops, often at its first step in the second functional, once it is predicted to gain under 4 meV more in the first or 8 meV in the second, and that gain is counted. One that runs out of steps may have up to 50 meV left. The size correction (after Kumagai and Oba) uses a static permittivity of 11.6 to 14.5 by axis.", "VASP then ran HSE06 on three of the defect's structures and on the perfect cell, with the atoms held. Those are the states that were stable in r²SCAN or might become so, and the hybrid hasn't tested any other charge. The valence-band top is the perfect cell's highest level, moved by r²SCAN's step from its k-point to the true top, and the gap of 1.6 eV is HSE06's by our DFT code. These values leave out spin–orbit coupling, which hardly changes the ground state's gap.", "A shallow level's depth isn't the hybrid's own, since the model takes its mass and permittivity from the study in r²SCAN.", "The remaining notes are on the crystal's structure and ground state.", "r²SCAN puts Cu's and Ag's filled d levels too high, so such a compound's gap is typically 0.6 to 1.1 eV too narrow, and can close."], "caution": "Some of these results are doubtful; see the notes after them.", "values": {"host_band_gap_eV": 1.62, "stable_charges": [0, -1], "transition_levels": [{"charges": "0/-1", "above_valence_band_eV": 0.09, "below_conduction_band_eV": 1.53, "kind": "shallow acceptor"}]}, "structure": {"cell": {"a": 17.621, "b": 6.818, "c": 10.585, "beta": 92.79}, "sites": [["Ag", "4a", 0, 0.1067, 0], ["Ag", "4a", 0.0644, 0.2815, 0.3645], ["Ag", "4a", 0.2144, 0.3136, 0.0716], ["Ag", "4a", 0.2775, 0.1711, 0.4555], ["Hg", "4a", 0.4293, 0.1648, 0.186], ["Ge", "4a", 0.1385, 0.179, 0.7119], ["Ge", "4a", 0.3487, 0.3291, 0.7844], ["S", "4a", 0.0495, 0.3299, 0.8215], ["S", "4a", 0.1074, 0.1254, 0.1683], ["S", "4a", 0.1638, 0.3384, 0.5404], ["S", "4a", 0.2439, 0.1703, 0.8556], ["S", "4a", 0.3147, 0.3594, 0.2522], ["S", "4a", 0.3902, 0.1855, 0.6122], ["S", "4a", 0.4342, 0.2882, 0.9418]], "relaxed_in": "r²SCAN", "starting_structure": "a calculated one from the Materials Project"}, "ground_state": {"method": "r²SCAN", "program": "our DFT code", "energy_above_hull_meV_per_atom": 3, "magnetic_order": "none"}, "notes_on_the_results": {"notes": ["As the Fermi level rises through the gap, the defect's charge goes from 0 to −1. (0/−1) is shallow: no deeper state of its hole was found, and a hydrogen-like model with a calculated band mass of 1.2 free-electron masses binds it by roughly 0.092 eV. No positive state was found to be stable in the gap (though the crossing (+1/−1) lies only 0.19 eV inside the valence band).", "Counting from the valence-band top, the study from r²SCAN's energies, in the same gap, has (0/−1) shallow, about 0.092 eV from the valence-band top by a hydrogen-like model.", "At a charge of −1, it has 4 S at 2.43 to 2.57 Å, where Hg had 4 S at 2.50 to 2.72 Å.", "Places off the site weren't searched at a charge of −1, and so small an ion may lie lower at one. Only the nearest neighbours are listed, so longer bonds may be left out."]}, "run_times": {"this_property": ["Our DFT code, HSE06 single point with band energies (28 atoms, 30 k-points, bands at 3 k-points): 9.1 min on 32 vCPUs (AMD EPYC).", "Our DFT code, r²SCAN single point with band energies (28 atoms, 30 k-points, bands at 4 k-points): 18 s on 16 vCPUs (AMD EPYC).", "Our DFT code, r²SCAN DFPT Γ-point phonons, permittivity and Born charges with their ground state (28 atoms, 45 k-points, 144-point k-mesh for the density and further k-points of its own for the field's response): 14 min on 16 vCPUs (AMD EPYC).", "Our DFT code, r²SCAN DFPT Γ-point phonons with their ground state (28 atoms, 162 k-points): 23 min on 16 vCPUs (AMD EPYC).", "pydefect, finite-size charge corrections, 9 runs: 2 to 4 s each on 4 vCPUs (AMD EPYC), summing to 27 s.", "Its runs, timed or not, include those on the perfect crystal, and the semilocal search for the defect's structures."]}}